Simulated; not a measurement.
{"formula": "Ag2SeS3", "space_group": "Cc", "property": "spin–orbit splittings at the band edges", "method": {"name": "r²SCAN with spin–orbit coupling", "program": "dft", "known_error": "In our tests on 11 semiconductors with no atom heavier than tellurium, r²SCAN's split-off energies were typically 5% under the measured ones (in Carrier and Wei, arXiv:cond-mat/0403409), while its gaps are usually too narrow, and its spin splittings have had only one test against measurement (Sakano et al., arXiv:1205.3005)."}, "notes": ["The bands, and so the gap, were made self-consistent with spin–orbit coupling, with no atom moved.", "The remaining notes are on the crystal's structure and ground state.", "r²SCAN puts Cu's and Ag's filled d levels too high, so such a compound's gap is typically 0.6 to 1.1 eV too narrow, and can close."], "values": {"r²SCAN_gap_without_the_coupling_eV": 1.53, "r²SCAN_gap_with_the_coupling_eV": 1.51, "valence_top_at": "Γ", "conduction_bottom_at": "Γ", "valence_spin_splitting_meV": 6, "valence_spin_splitting_coefficient_α_eV_Å": 0.09, "conduction_spin_splitting_meV": 0, "conduction_spin_splitting_coefficient_α_eV_Å": 0.1}, "structure": {"cell": {"a": 6.632, "b": 11.277, "c": 7.858, "beta": 113.17}, "sites": [["Ag", "4a", 0, 0.0313, 0], ["Ag", "4a", 0.0461, 0.3007, 0.5504], ["Se", "4a", 0.0262, 0.36, 0.0594], ["S", "4a", 0.3929, 0.3785, 0.1849], ["S", "4a", 0.4215, 0.0173, 0.1646], ["S", "4a", 0.4692, 0.2845, 0.7267]], "relaxed_in": "r²SCAN", "starting_structure": "a calculated one from the Alexandria database"}, "ground_state": {"method": "r²SCAN", "program": "dft", "energy_above_hull_meV_per_atom": 71, "magnetic_order": "none"}, "notes_on_the_results": {"notes": ["Without the coupling, neither edge is a threefold level that lies clear of the other bands, so no split-off energy is given.", "Spins at the valence edge: the band's two branches lie 5.7 meV apart. The edge lies 0.036 Å⁻¹ from Γ, where time reversal makes them meet, and under 1 meV higher than the band there. Near Γ they part by 2αk, with a linear coefficient α of 0.09 eV Å roughly across [1 0 0] and next to nothing along it. The spins turn the opposite way to k as k goes round the point, in Dresselhaus's pattern. Their component along any one axis makes up at most 55% of their squared length, with each direction of k weighted by its splitting squared. Rashba's pattern makes up 10% of the spins' squared length, with the same weights.", "Spins at the conduction edge: the band's two branches lie within 1 meV of each other. Near Γ they part by 2αk, with a linear coefficient α of 0.10 eV Å across [1 0 −2] and next to nothing along it. The spins mix Rashba's pattern with Dresselhaus's. Their component along any one axis makes up at most 50% of their squared length, with each direction of k weighted by its splitting squared. Rashba's pattern makes up 62% of the spins' squared length, with the same weights."]}, "run_times": {"this_property": ["r²SCAN+SOC single point with band energies (12 atoms, 36 k-points, with a search for the band edges over many further k-points): 48 s on 16 vCPUs (AMD EPYC)."]}}